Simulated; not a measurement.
{"property": "core-level binding energies and their shifts (XPS)", "surface": "TiN(111), with a full layer of NH in the places of the next N", "species": "What this step leaves on the surface.", "step": "First ligand exchange, on TiN(111), with a full layer of NH in the places of the next N: SiH₃(NiPr₂) binds at N–H and loses NiPr₂ as HNiPr₂", "equation": "N–H* + SiH₃(NiPr₂) → N–SiH₃* + HNiPr₂", "notation": "A star marks what is bound to the surface. NiPr₂ is diisopropylamido.", "molecules": ["SiH₃(NiPr₂), (diisopropylamino)silane (DIPAS)", "HNiPr₂, diisopropylamine"], "structure_from": "r²SCAN+rVV10 in our DFT code relaxed it, after a search with a learned potential. In that functional the step's energy is -0.83 eV, where a negative one is downhill. That doesn't show that the step occurs, and the product may have lower forms.", "series": ["Core levels after a step on several surfaces: SiH₃(NiPr₂) binds at X–H and loses NiPr₂ as HNiPr₂, changing the surface"], "slab": "The slab was cut from the bulk crystal, with 7 atomic layers, of which 4 are Ti. The lowest 3 are held at the bulk's places. A held layer of O covers its back. Here its cell has 48 Ti, 48 N, 12 O, 14 H and Si in all, on 0.93 nm², which makes 1.08 of the added species per nm². The full, ordered layer is an idealised ending.", "definition": "A binding energy is the energy that takes one electron out of that atom's core shell, with the other electrons relaxed and the nuclei held, as in the main line of an X-ray photoelectron spectrum (XPS). It counts from the Fermi level. For a shift from a gas, the clean face's work function is added. A shift is this line less the other, so that a positive one is a higher binding energy. Its initial-state part is the change in the depth of the shell's Kohn–Sham level without a hole, and its final-state part is the rest, which is negative where the hole is better screened. Satellites, multiplets and vibrations are left out.", "method": "Plane-wave PAW DFT in VASP 6.6.1, in r²SCAN, RPBE and PBEsol, all on that one structure, with a cutoff of 450 eV, real-space projectors, Gaussian smearing of 0.15 eV, a shifted 3×3 mesh, and the Coulomb kernel cut off across the vacuum. The PAW files are Ti_sv, N_GW, O, H and Si_GW. Each energy is the difference of two self-consistent total energies, with and without the hole (ΔSCF). The hole is spherical and has no spin, and the rest of the core is frozen. The runs have no spin. The electron goes to the Fermi level. Our own classical correction, for a charge and its mirror image with the calculated dipole, takes out the repulsion of the hole's periodic images. Charges are Bader's, from critic2, and count the hole's own. They're only a rough guide to a shift, since a hole makes its atom's basin swell, and the border between two atoms of one element moves easily. So a species' gain of Bader electrons overstates what the hole draws from the slab, most of all where its atom is bonded to the surface. A bond here is a distance within about 0.4 Å of the sum of two covalent radii. For H that is 0.3 Å, so a line's fragment may be named without an H that bridges to the surface.", "scale": "The calculation gives only differences, so each functional is made to match one measured line of each element, which no shift depends on: Si 2p3/2 at 107.1 eV in SiH4 gas (our estimate from the 107.3 eV that Ozaki et al., 2016 give for Si 2p, which we take for the doublet's centre); N 1s at 405.52 eV in NH3 gas (as given by Jana and Herbert, 2023); Ti 2p3/2 at 453.8 eV from the Fermi level in titanium (as given by the X-Ray Data Booklet).", "known_errors": "Our lab check was on faces of metals, clean and with atoms or small molecules. r²SCAN missed 19 measured shifts of the substrate's own top atoms by 0.07 eV on average, or 20% of their mean size (RPBE by 0.06 eV and PBEsol by 0.06 eV), and by 0.1 at most, and had the right sign in 15 of the 15 of 0.2 eV or more. It missed 34 binding energies by 0.20 eV on average, or 0.05% (RPBE by 0.26 eV and PBEsol by 0.27 eV), and by 0.7 at most. In a change of those from one species or surface to another it missed by 0.29 eV, or 23% of the changes' mean size. That met our own marks. It had no case like this one, with such a species on this sort of substrate, so these values' errors may be larger. The scale of Ti is set in a metallic crystal, and carries over to other materials less well. On such scales r²SCAN's binding energies of gases were off from measurements by -0.1 to +0.1 eV for Sn, -1.2 to -0.3 eV for Ti, -1.1 to -0.3 eV for Cr, +0.3 to +0.4 eV for Fe and +0.2 to +0.9 eV for Co (at most 0.3%), and no other element was tested. A distance between such a line and another element's has that error too, and shifts between like compounds should be surer. On the molecules by which we chose the PAW files, r²SCAN's shifts differed on average from those of all-electron PySCF, whose whole core relaxes, by 0.18 eV for Si (7%; 6 molecules; 0.11 eV in the final-state part alone), 0.04 eV for N (1%; 8 molecules; 0.02 eV in the final-state part alone) and 0.09 eV for Ti (3%; 3 molecules; 0.10 eV in the final-state part alone). In tests on Al, Cu or Ru, a line moved by 0.02 eV on average and 0.07 at most with the holes twice as far apart, at the same coverage (6 holes, in PBEsol); by 0.01 eV on average and 0.02 at most with a finer k-mesh (6 holes, in PBEsol); by 0.04 eV on average and 0.14 at most with a cutoff of 600 eV and exact projectors (6 holes, in r²SCAN). At the top of a tall species the holes' distance moved one by 0.11 eV. No thicker slab of a metal was tested. No shift of a surface species from a free molecule was checked against measurements, and such a one also has the error of the face's vacuum level. The lines are for this coverage, and include the field of the species in the other cells. In three PBEsol tests outside metals, a quarter of the coverage moved a line by 0.14 to 0.37 eV, or 14 to 27% of the species' change to the vacuum level. A line also depends on its structure: bonds 0.02 Å shorter moved one molecule's Hf 4f by 0.22 eV.", "substrate": {"about": "Its own lines are of a hole in a supercell of 128 atoms of the bulk crystal, at the slab's calculated lattice. The scales' crystals have lattices of their own, so even a pure metal's line can differ a little from the one that sets its scale.", "binding_energy_eV": {"Ti 2p3/2": {"r²SCAN": 454.73, "RPBE": 454.75, "PBEsol": 454.76}, "N 1s": {"r²SCAN": 397.22, "RPBE": 397.22, "PBEsol": 397.43}}, "clean_face's_work_function_eV": {"r²SCAN": 2.43, "RPBE": 2.39, "PBEsol": 2.54}, "work_function_with_the_species_in_r²SCAN_eV": 3.04}, "lines": [{"line": "Si 2p3/2", "atom": "Si1", "which_is": "Si in SiH3, bonded to 3 H, and to N of the surface", "atoms_like_it_with_itself": 1, "bond_lengths_ang": {"H": [1.5, 1.5, 1.5], "surface N": [1.7]}, "height_over_the_clean_face's_outermost_heavy_atom_ang": 1.7, "doubt": "With a hole in every cell the work function is under 2 eV, so the species probably draws too many electrons. In one such test, putting the holes twice as far apart cut those by 30%, and the line by 0.11 eV.", "binding_energy_eV": {"r²SCAN": 101.07, "RPBE": 100.97, "PBEsol": 100.94}, "shifts": [{"from": "free SiH3(NiPr2)'s Si bonded to 3 H and N", "eV": {"r²SCAN": -2.91, "RPBE": -2.99, "PBEsol": -2.9}, "initial-state_part_in_r²SCAN_eV": -0.83, "final-state_part_in_r²SCAN_eV": -2.08}], "in_r²SCAN": {"bader_charge_without_and_with_the_hole_e": [2.73, 2.1], "species'_gain_of_bader_electrons_with_the_hole": 0.59, "correction_for_the_hole's_images_already_included_eV": -0.07}}, {"line": "N 1s", "atom": "N2", "which_is": "surface N bonded to 3 Ti, and to Si of the species", "atoms_like_it_with_itself": 1, "bond_lengths_ang": {"Ti": [2.05, 2.05, 2.06], "species Si": [1.7]}, "height_over_the_clean_face's_outermost_heavy_atom_ang": 0.0, "binding_energy_eV": {"r²SCAN": 396.47, "RPBE": 396.44, "PBEsol": 396.64}, "shifts": [{"from": "the substrate's own line", "eV": {"r²SCAN": -0.75, "RPBE": -0.78, "PBEsol": -0.8}, "initial-state_part_in_r²SCAN_eV": -1.17, "final-state_part_in_r²SCAN_eV": 0.42}], "in_r²SCAN": {"bader_charge_without_and_with_the_hole_e": [-1.87, -1.54], "correction_for_the_hole's_images_already_included_eV": -0.01}}], "agreement_of_the_functionals": {"shifts_whose_sign_they_agree_on": 2, "shifts_whose_sign_they_disagree_on": 0, "their_mean_span": "0.07 eV, or 4% of the shifts' mean size"}, "clean_face's_top_atoms'_binding_energies_in_r²SCAN_eV": ["N bonded to H and 3 Ti, 0.0 Å deep: 396.56", "N bonded to 6 Ti, 2.3 Å deep: 397.12"], "structure": {"about": "In Å, with z along the outward normal. The atoms with lines are numbered, and the rest of the species and the slab's nearest atoms follow.", "cell_ang": [[10.347, 0.0, 0.0], [-5.174, 8.961, 0.0], [0.0, 0.0, 22.0]], "atoms": ["Si1 0.00 0.00 0.00", "N2 0.00 0.00 -1.70", "H 1.38 0.01 0.59", "H -0.68 -1.20 0.58", "H -0.69 1.19 0.59", "Ti -1.73 0.00 -2.81", "Ti 0.87 -1.49 -2.81", "Ti 0.87 1.50 -2.81", "H -2.59 1.51 -0.73", "H -0.01 -3.00 -0.73", "H 2.60 1.49 -0.73", "H -2.59 -1.50 -0.73", "H -0.01 3.00 -0.73", "H 2.61 -1.49 -0.73", "N -0.86 -1.49 -4.04", "N -0.86 1.50 -4.04", "N 1.73 0.00 -4.04", "N -2.59 -1.49 -1.74", "N -2.59 1.49 -1.74", "N 0.00 -2.99 -1.74", "N 0.00 2.99 -1.74", "N 2.59 -1.49 -1.74", "N 2.59 1.50 -1.74", "Ti 0.00 0.00 -5.26"]}, "run_times": ["the ground state of a slab in VASP, in PBEsol and then RPBE and then r²SCAN (123 atoms): 3,483 s on 16 vCPUs (AMD EPYC).", "a core hole of a slab in VASP, in PBEsol and then RPBE and then r²SCAN, 2 runs (123 atoms): 2,193 to 3,523 s each on 16 vCPUs (AMD EPYC, Intel Xeon)."]}